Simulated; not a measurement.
{"formula": "Ag2V3SbS6", "space_group": "Amm2", "property": "plasma frequency and Fermi velocity", "method": {"name": "r²SCAN", "program": "The DFT code and BoltzTraP2 26.3.1", "known_error": "In our tests on 28 metals, its plasma frequencies missed the measured ones by 13% in the median and were mostly too high, most of all in the magnets Fe and FeSn, at 1.7 and 2.6 times the measured."}, "notes": ["BoltzTraP2 interpolated the bands from 1504 irreducible k-points. The sums over the Fermi surface are at 300 K, without spin–orbit coupling. The plasma frequency is Drude's, unscreened. All electrons are taken to have one mean free path λ, which isn't calculated. Correlations that make electrons heavier are left out.", "These are the figures of the magnetic order that is given, and can change much with that order.", "The remaining notes are on the crystal's structure and ground state.", "Without a U, r²SCAN can turn an insulating sulfide or selenide with moments into a metal, as r²SCAN did GaV₄S₈ in our tests, though most such metals had no gap in HSE06 either."], "caution": "The crystal's structure or ground state is in some doubt; see the notes after the results.", "structure": {"cell": {"a": 8.123, "b": 9.507, "c": 5.522}, "sites": [["Ag", "4d", 0, 0.1731, 0], ["V", "2b", 0.5, 0, 0.1184], ["V", "4e", 0.5, 0.1697, 0.6291], ["Sb", "2a", 0, 0, 0.4547], ["S", "4c", 0.3274, 0, 0.4576], ["S", "8f", 0.3189, 0.1669, 0.9601]], "relaxed_in": "r²SCAN", "starting_structure": "a calculated one, made by putting other elements into a structure from the Materials Project or the Crystallography Open Database and relaxing it with the learned potential PET-OMat"}, "values": {"plasma_frequency_eV": 1.64, "rms_fermi_velocity_1e5_m_per_s": 1.79, "resistivity_times_mean_free_path_1e-16_ohm_m2": 34.6, "lowest_plasma_frequency_eV": 1.33, "highest_plasma_frequency_eV": 2.1, "resistivity_times_mean_free_path_along_best_axis_1e-16_ohm_m2": 21.3, "resistivity_times_mean_free_path_along_worst_axis_1e-16_ohm_m2": 51.0}, "ground_state": {"method": "r²SCAN", "program": "dft", "energy_above_hull_meV_per_atom": 57, "magnetic_order": "antiferromagnetic", "kind_of_order_is_decided_in_this_method": false}, "notes_on_the_results": {"notes": ["The plasma frequency is 2.10 eV along c, 1.37 along a and 1.33 along b, with a root mean square of 1.64. On their own k-mesh, these sums have 0.57 states per eV and atom at the Fermi level.", "The resistivity times λ is 21.3 × 10⁻¹⁶ Ω m² along c, 49.6 along b and 51.0 along a, with a harmonic mean of 34.6.", "The remaining notes are on the crystal's structure and ground state.", "The crystal's relaxation began in space group P-62m with 12 atoms in the primitive cell, and didn't keep that symmetry.", "The magnetic order is undecided, since the lowest states are too close to rank with confidence. DFT often gives a metal weak moments that the real one lacks, so this one's may not be real."]}, "run_times": {"this_property": ["r²SCAN single point with band energies, 14 runs (24 atoms, 300 k-points, spin-polarised): from 66 s (bands at 40 k-points) to 4.3 min (bands at 320 k-points) on 16 vCPUs (AMD EPYC), summing to 47 min.", "BoltzTraP2, band interpolation and Boltzmann transport, 5 runs (24 atoms, 16 bands): from 4 s (40 irreducible k-points) to 20 s (1,504 irreducible k-points) on 4 vCPUs (AMD EPYC), summing to 38 s.", "Together these used 13 vCPU-hours."]}}